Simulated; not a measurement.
{"formula": "BSeF", "space_group": "Pm", "property": "band gap", "method": {"name": "HSE06, without phonons or spin–orbit coupling, but for the values that name the coupling", "program": "dft", "known_error": "In our tests on crystals other than halides to which it gave 4 to 6 eV, HSE06 missed 14 measured band gaps by 0.4 eV on average, nearly always too narrow, and 28 edges of absorption by as much, either way."}, "notes": ["HSE06's band edges were sought on its k-mesh, at points where the ground state's bands lie at or near their edges, and where its own levels pointed to a narrower gap. So a place that symmetry doesn't fix is usually taken from those bands, and is only rough.", "Coordinates of k are in the reciprocal axes of the conventional cell."], "caution": "The crystal's structure or ground state is in some doubt; see the notes after the results.", "values": {"band_gap_eV": 4.38, "gap_type": "indirect", "valence_top_at": "Γ", "conduction_bottom_at": "near k = (0.31, 0, 0.21)", "least_direct_gap_eV": 4.43, "least_direct_gap_at": "Γ", "band_gap_with_spin_orbit_eV": 4.36}, "structure": {"cell": {"a": 4.684, "b": 3.29, "c": 6.113, "beta": 103.75}, "sites": [["B", "1a", 0, 0, 0], ["B", "1b", 0.415, 0.5, 0.724], ["Se", "1a", 0.1279, 0, 0.695], ["Se", "1b", 0.7317, 0.5, 0.03], ["F", "1a", 0.2321, 0, 0.1806], ["F", "1b", 0.5364, 0.5, 0.5447]], "relaxed_in": "r²SCAN+rVV10", "starting_structure": "a calculated one from the Alexandria database"}, "ground_state": {"method": "r²SCAN+rVV10", "program": "dft", "energy_above_hull_meV_per_atom": 32, "band_gap_eV": 3.71, "magnetic_order": "none"}, "notes_on_the_results": {"notes": ["The gap with spin–orbit coupling is HSE06's, less the 0.02 eV that the coupling takes from the gap in r²SCAN on this structure.", "The remaining notes are on the crystal's structure and ground state.", "The crystal's relaxation moved far from the starting structure."]}, "run_times": {"this_property": ["HSE06 single point with band energies (6 atoms, 48 k-points, bands at 3 k-points): 7 s on 16 vCPUs (AMD EPYC).", "r²SCAN single point, 2 runs (6 atoms): 6 s (96 k-points) and 13 s (384 k-points) on 4 vCPUs (AMD EPYC).", "r²SCAN single point with band energies, 2 runs (6 atoms, 96 k-points): 7 s (bands at 20 k-points) and 12 s (bands at 185 k-points) on 4 vCPUs (AMD EPYC).", "r²SCAN+SOC single point with band energies (6 atoms, 96 k-points, with a search for the band edges over many further k-points): 10 s on 16 vCPUs (AMD EPYC).", "Together these used 7.1 vCPU-minutes.", "Of these, the runs added for a study of the band edges with spin–orbit coupling (methods run: r²SCAN, r²SCAN+SOC) used 5.2 vCPU-minutes.", "A calculation may also rest on runs that weren't added for it."]}}